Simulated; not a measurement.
{"formula": "MnFe5Pt6", "space_group": "Cmmm", "property": "electric field gradients and quadrupole couplings", "method": {"name": "r²SCAN", "program": "dft", "known_error": "These runs use the DFT code's usual PAW data, as the ground state did."}, "notes": ["The gradients are for atoms at rest. Vzz is the tensor's principal value of largest size. A coupling is the size of eQVzz/h, for the isotope's tabulated quadrupole moment Q (Stone, IAEA, INDC(NDS)-0833, 2021). A site's number counts its element's sites in the structure's order.", "Spin–orbit coupling is left out, which can move the gradients at and beside Pt. In our tests it moved some heavy elements' by next to nothing, and Bi's in Bi₂Se₃ by over half.", "At Mn, Fe1, Fe2 and Fe3, a coarser mesh of k-points may change the gradient by up to a quarter, or by 0.04 × 10²¹ V/m² where it is small.", "The gradients are those of the magnetic state, whose order, uneven filling of the orbitals or slight distortion can give a site a gradient or an asymmetry that the structure's symmetry forbids. Where it makes a site's atoms differ, the largest is given. An NQR line leaves out the hyperfine field of that order, which would split it.", "The remaining notes are on the crystal's structure and ground state.", "r²SCAN puts the magnetic metals Cr, Fe and Co too low in energy beside many of their compounds, so one that has been made can seem unstable, most of all where that element is among its competing phases.", "r²SCAN can give a metal moments that are too large, or that the real one lacks, and can choose the wrong order."], "caution": "Some of these results are doubtful; see the notes after them.", "values": {"sites": {"Mn": {"Vzz_1e21_V_per_m2": -2.04, "asymmetry": 0.41, "isotope": "55Mn", "quadrupole_coupling_size_MHz": 16.3, "highest_NQR_line_MHz": 4.73}, "Fe1": {"Vzz_1e21_V_per_m2": -3.24, "asymmetry": 0.84}, "Fe2": {"Vzz_1e21_V_per_m2": -4.47, "asymmetry": 0.7}, "Fe3": {"Vzz_1e21_V_per_m2": -3.93, "asymmetry": 0.67}, "Pt1": {"Vzz_1e21_V_per_m2": 13.1, "asymmetry": 0.52, "Vzz_axis": "along c"}, "Pt2": {"Vzz_1e21_V_per_m2": 13.2, "asymmetry": 0.68, "Vzz_axis": "along c"}}}, "structure": {"cell": {"a": 3.926, "b": 11.77, "c": 7.29}, "sites": [["Mn", "2a", 0, 0, 0], ["Fe", "2d", 0, 0, 0.5], ["Fe", "4i", 0, 0.3273, 0], ["Fe", "4j", 0, 0.334, 0.5], ["Pt", "4l", 0, 0.5, 0.251], ["Pt", "8n", 0, 0.1668, 0.2531]], "relaxed_in": "r²SCAN", "starting_structure": "a calculated one from the Alexandria database"}, "ground_state": {"method": "r²SCAN", "program": "dft", "energy_above_hull_meV_per_atom": 21, "magnetic_order": "antiferromagnetic", "kind_of_order_is_decided_in_this_method": false}, "notes_on_the_results": {"notes": ["By Löwdin's projections in the DFT code, Pt1's d orbitals hold 9.07 electrons, and dxy + dx²−y² − (dxz + dyz)/2 − dz² is −0.04, with z along the axis of Vzz; Pt2's d orbitals hold 9.06 electrons, and dxy + dx²−y² − (dxz + dyz)/2 − dz² is −0.02, with z along the axis of Vzz. These counts move charge from anions to cations, so they compare only between sites with like neighbours, and to about 0.03 electron. A positive imbalance makes Vzz more positive, but uneven p orbitals, which aren't counted, often outweigh it.", "The gradient at Pt1 and Pt2 is what is left of large parts that cancel.", "We haven't compared a gradient at Pt1 and Pt2 with measurement, so the known error doesn't cover it.", "Where the asymmetry is near 1, Vzz's sign and axis say little.", "The remaining notes are on the crystal's structure and ground state.", "In its magnetic order, a distortion strains the crystal by up to 0.9% and shifts atoms by up to 0.07 Å, which is averaged out in the structure that is given."]}, "run_times": {"this_property": ["r²SCAN single point with electric field gradients (24 atoms, 560 k-points, spin-polarised): 8.2 min on 16 vCPUs (Intel Xeon).", "r²SCAN single point with electric field gradients on a coarser k-mesh as a check (24 atoms, 280 k-points, spin-polarised): 1.8 min on 16 vCPUs (Intel Xeon).", "r²SCAN single point (24 atoms, 280 k-points, spin-polarised): 2.5 min on 16 vCPUs (Intel Xeon).", "Together these used 3.3 vCPU-hours."]}}